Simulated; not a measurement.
{"series": "The residual resistivity of silicides with B on sites of Si, about 12 for each 100 of all the crystal's sites", "what_changes": "the host", "about": "These values are gathered from the members' own records, and the series may have further members that aren't given here. A pair of members is compared in the methods that have both. The methods disagree on it if two put it in opposite orders, each by more than any stated margin, and it's otherwise too close to tell if one is within that margin. Signs are counted likewise. A percentage is null where the mean size is within the margin. Agreement between methods doesn't show that they're right.", "quantities": [{"quantity": "the residual resistivity, in µΩ·cm", "methods_and_checks": ["The Kubo–Greenwood formula on plane-wave DFT in VASP, with our own extrapolation from an added scattering rate η to none, in three random supercells of about 200 sites, with their atoms at rest after relaxations by a learned potential and then PBEsol. The cells' scatter leaves a value unsure by several per cent or more, in all the methods alike, so close members' order is unsure. We didn't calculate whether a crystal would hold so much disorder. We compared about 680 of our results with about 3 defects for each 100 sites, in PBEsol, with the dilute limit by another method and program, which they needn't match exactly. In hosts with ample carriers, about 530 defects with no spin gave a median of 0.99 times that limit, with four fifths between 0.78 and 1.22 times, and all between 0.3 and 2.5. Another 70 weak scatterers, whose limit is under 5 µΩ·cm, gave 0.8 to 2.3 times, and 34 that were run with spin 0.2 to 1.9. In semimetals and other hosts with few carriers, 46 gave 0.1 to 3.3 times. That leaves out the cases that we call unresolved and ten whose guests lay in another place, and no larger amount was compared. The functionals share these errors, so their spread is no bound on them. This method narrowly passed its lab check on crystals. r²SCAN (or PBEsol, for three with moments) was off by a factor of 1.32 on average, where our limit for passing is 1.35, against the measured residual resistivities of 21 crystals with 2 to 26% of vacancies or solutes. It gave 0.6 to 1.3 times the measured value, but 3.5 times for one nitride whose perfect crystal is unstable. It put in the right order all ten pairs that differ only in amount, and whose measured values differ by over 20%. None had interstitials or exchanged atoms, and none was of NiAl, TiN, Ru, Mo, Rh or Ir."], "members": [{"member": "CoSi (B20), with 12.0 for each 100 of all its sites, which is 24% of its Si sites", "note": "This method couldn't resolve the resistivity, so none is given. The perfect crystal should give zero, but on average over the functionals it gives over half as much as these cells, as the fit can take low transitions between a crystal's own bands for scattering."}, {"member": "CoSi2 (fluorite), with 12.1 for each 100 of all its sites, which is 18% of its Si sites", "note": "In the relaxation up to 19 of a cell's atoms on sites moved by over 0.6 Å, so many of its defects may have changed their form, and the name says only how they began.", "r²SCAN": 232.0, "PBEsol": 218.0, "LDA": 214.0}, {"member": "MoSi2 (C11b), with 12.2 for each 100 of all its sites, which is 18% of its Si sites", "note": "The perfect crystal has few or slow carriers, which so few k-points sample poorly, so with few or weak defects the value may be off severalfold.", "r²SCAN": 76.9, "PBEsol": 70.9, "LDA": 69.9}, {"member": "NiSi (MnP type), with 12.0 for each 100 of all its sites, which is 24% of its Si sites", "note": "In PBEsol and LDA a higher range of η moves the value by over 20%. A cell changed its shape by 6%, which a film's surroundings might not allow.", "r²SCAN": 27.5, "PBEsol": 26.3, "LDA": 25.8}, {"member": "NiSi2 (fluorite), with 12.1 for each 100 of all its sites, which is 18% of its Si sites", "note": "In r²SCAN, PBEsol and LDA the cells differ so much that the value is over 15% unsure. In r²SCAN a higher range of η moves the value by over 20%.", "r²SCAN": 43.0, "PBEsol": 40.5, "LDA": 39.9}, {"member": "TiSi2 (C54), with 11.9 for each 100 of all its sites, which is 18% of its Si sites", "r²SCAN": 80.7, "PBEsol": 78.8, "LDA": 79.3}, {"member": "WSi2 (C11b), with 12.2 for each 100 of all its sites, which is 18% of its Si sites", "note": "In PBEsol and LDA a higher range of η moves the value by over 20%. The perfect crystal has few or slow carriers, which so few k-points sample poorly, so with few or weak defects the value may be off severalfold.", "r²SCAN": 47.9, "PBEsol": 43.9, "LDA": 43.6}], "agreement": {"margin": 2.0, "all methods": {"on_each_member's_sign": {"agree": 6, "disagree": 0}, "on_each_pair's_order": {"agree": 15, "disagree": 0}}, "PBEsol against r²SCAN": {"on_each_member's_sign": {"agree": 6, "disagree": 0}, "on_each_pair's_order": {"agree": 15, "disagree": 0}, "mean_difference": -4.93, "mean_absolute_difference_as_percent_of_the_mean_size": 5.8, "mean_absolute_difference_in_changes_between_members_as_percent_of_their_mean_size": 6.7}, "LDA against r²SCAN": {"on_each_member's_sign": {"agree": 6, "disagree": 0}, "on_each_pair's_order": {"agree": 15, "disagree": 0}, "mean_difference": -5.92, "mean_absolute_difference_as_percent_of_the_mean_size": 7.0, "mean_absolute_difference_in_changes_between_members_as_percent_of_their_mean_size": 8.6}}}]}